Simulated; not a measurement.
{"formula": "SrCaMnGaO5", "space_group": "C2", "property": "orbital make-up of the electronic states", "method": {"name": "r²SCAN+U (U = 1.7 eV on Mn), with Löwdin's projections of the states", "program": "our DFT code", "known_error": "In our tests on eleven compounds of Cr to Ni, VASP's U, which acts on other orbitals than our DFT code's, gave the d states 1 to 9 points more of the valence edge, in one made the lowest empty state another band's, and moved the d states' centre up by up to 0.4 eV and the anion's p down by up to 0.6 in the five where those were compared, while another choice of orbitals often changes a share by 10 to 60% of itself."}, "notes": ["Our DFT code projects the states on free atoms' orbitals, made orthogonal by Löwdin's method, and our own script averages over energy, so counts and shares are approximate.", "A shell's centre is the mean energy of the middle 80% of its filled states, over all its element's atoms, and its marks are the means around their 10% and 90% points. Its count includes its share of the bonds, so a formally empty shell has one too.", "What a shell has below the lowest energy that is counted, as in the 2s bands of N, O and F, is left out, so its count can be short.", "Energies are from the valence-band top, and states are counted down to −12 eV, or −17 for Ga 4s. A shell may have gaps between its marks, so its centre is a mean and needn't be a level. Weight in a distant band can pull a mark far out, and the centre too.", "The U lowers the filled states of the shell that it acts on and raises the empty ones, so these figures depend on its size.", "The shares of the highest filled and the lowest empty state are means over any states that are degenerate with them. Those within 0.3 eV can differ, since a flatter band nearby can outweigh that state.", "The rest of the states lies in shells that aren't named, such as most elements' outer s, or in no orbital, as between the atoms. Most metals' empty p shells aren't projected on, so their neighbours' counts and shares take in part of that weight.", "The empty d shells of Sr and Ca are projected on for the shares, and not for the counts.", "The d shells of Sr and Ca are wide enough to take in part of the neighbours' states, so their weight in the filled states can be too high.", "The remaining notes are on the crystal's structure and ground state.", "In our tests on oxides, the gap in r²SCAN with a U missed measured ones by 0.5 eV on average, and was about as often too wide as too narrow.", "r²SCAN+U can choose the wrong magnetic order, or give one to a crystal that really has none."], "caution": "The crystal's structure or ground state is in some doubt; see the notes after the results.", "values": {"filled_shells": {"Mn 3d": {"electrons_per_atom": 4.9, "centre_eV": -3.56, "lower_mark_eV": -5.4, "upper_mark_eV": -0.8}, "Ga 4s": {"electrons_per_atom": 0.5, "centre_eV": -5.75, "lower_mark_eV": -6.8, "upper_mark_eV": -3.8}, "Ga 4p": {"electrons_per_atom": 0.8, "centre_eV": -3.42, "lower_mark_eV": -4.7, "upper_mark_eV": -1.9}, "O 2p": {"electrons_per_atom": 5.2, "centre_eV": -2.48, "lower_mark_eV": -5.0, "upper_mark_eV": -1.0}}, "shares_within_0.3_eV_of_the_valence_band_top_percent": {"O 2p": 54, "Mn 3d": 37, "Ga 4p": 2, "Ga 4s": 1, "Sr 4d": 1, "Ca 3d": 1, "the rest": 5}, "shares_within_0.3_eV_of_the_conduction_band_bottom_percent": {"Mn 3d": 77, "O 2p": 15, "the rest": 8}, "shares_of_the_highest_filled_state_percent": {"O 2p": 58, "Mn 3d": 34, "Ga 4p": 1, "Ca 3d": 1, "the rest": 5}, "shares_of_the_lowest_empty_state_percent": {"Mn 3d": 82, "O 2p": 10, "the rest": 8}}, "structure": {"cell": {"a": 16.668, "b": 5.318, "c": 5.486, "beta": 108.98}, "sites": [["Sr", "4c", 0.1153, 0, 0.0989], ["Ca", "4c", 0.1075, 0.5091, 0.6303], ["Mn", "2a", 0, 0.497, 0], ["Mn", "2b", 0, 0.9973, 0.5], ["Ga", "4c", 0.2498, 0.0369, 0.6825], ["O", "4c", 0.0076, 0.2517, 0.2631], ["O", "4c", 0.0076, 0.7443, 0.258], ["O", "4c", 0.1441, 0.9514, 0.6841], ["O", "4c", 0.1464, 0.4844, 0.076], ["O", "4c", 0.2398, 0.3871, 0.6173]], "relaxed_in": "r²SCAN+U (U = 1.7 eV on Mn)", "starting_structure": "a calculated one from the Materials Project"}, "ground_state": {"method": "r²SCAN+U", "program": "our DFT code", "energy_above_hull_meV_per_atom": 0, "magnetic_order": "ferrimagnetic"}, "notes_on_the_results": {"notes": ["The remaining notes are on the crystal's structure and ground state.", "Its opposed Mn moments are equal, as in an antiferromagnet, and it counts as ferrimagnetic only because no symmetry relates their sites.", "Against the structure on which the magnetic orders were first compared, the lowest one's relaxation strains the crystal by up to 2.4% and shifts atoms by up to 0.05 Å.", "The electrons with a U may settle in several states, and this is the lowest that a search found in this cell."]}, "run_times": {"this_property": ["Our DFT code, r²SCAN+U single point with density of states, 2 runs (18 atoms, 5×5×5 k-mesh, 11×11×11 k-mesh for the density of states, spin-polarised): 3.2 to 3.9 min each on 16 vCPUs (AMD EPYC).", "Of these, the runs added for the analysis of the shells (methods run: r²SCAN+U) used 62 vCPU-minutes.", "Of these, the runs added for the analysis of the band edges (methods run: r²SCAN+U) used 51 vCPU-minutes.", "A calculation may also rest on runs that weren't added for it."]}}